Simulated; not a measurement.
{"formula": "KNa2CuBr4", "space_group": "Cmcm", "property": "relaxed structure and formation energy", "method": {"name": "r²SCAN+rVV10", "program": "dft"}, "notes": ["A learned potential took the relaxation's first steps, and DFT finished it. No distortion of lower symmetry was looked for, except any that an order of spins or orbitals brings, so the crystal may be unstable against one.", "The hull is built from a list of measured and predicted phases of these elements, in the same method. Most of those were relaxed by a learned potential and then loosely by DFT, which in a few left the potential's cell as it was.", "In our tests the cohesive energies of 22 transition metals missed by 0.4 eV per atom on average, and a compound carries its elements' errors in proportion.", "A label such as Br1 counts that element's sites, in the structure's order.", "The formation energy is relative to bcc K, bcc Na, fcc Cu and solid Br₂.", "Our list of phases has no other structure of this formula, so none was compared.", "r²SCAN binds monovalent Cu in halides too weakly against divalent Cu and the metal, by 0.3 to 0.5 eV for each Cu atom in our tests against measurement. So it makes the real CuCl, CuBr and CuI unstable, and halides with less Cu too stable.", "r²SCAN+rVV10 puts Cu's and Ag's filled d levels too high, so such a compound's gap is typically 1 to 2 eV too narrow, and can close."], "values": {"formation_energy_eV_per_atom": -1.462, "energy_above_hull_meV_per_atom": 22, "cohesive_energy_eV_per_atom": 3.12, "band_gap_eV": 2.65, "gap_is_direct": true, "least_direct_gap_eV": 2.65, "density_g_per_cm3": 3.63, "volume_Å3_per_atom": 26.75, "magnetic_order": "none", "dimensions_of_bonding": 3, "is_polar": false, "nearest_neighbours_Å": {"Cu–Br": 2.44, "Na–Br": 2.88, "K–Br": 3.28}, "neighbours": {"K": "8 Br (2 at 3.28, 4 at 3.30 and 2 at 3.99 Å) and 3 Cu (2 at 3.80 and 1 at 3.86 Å) [1 more Br at 4.52 Å]", "Na": "6 Br at 2.88 to 3.00 Å [NaBr₆ octahedron, angles 84 to 95°]", "Cu": "4 Br (2 at 2.44 and 2 at 2.47 Å) [CuBr₄ tetrahedron, angles 104 to 115°]", "Br1": "4 Na at 2.88 Å and 2 K at 3.99 Å", "Br2": "2 Cu at 2.47 Å (115° apart), 2 Na at 3.00 Å and 2 K at 3.28 Å", "Br3": "1 Cu at 2.44 Å, 3 Na (1 at 2.91 and 2 at 2.98 Å) and 2 K at 3.30 Å"}, "shortest_distances_of_other_pairs_Å": {"Na–Cu": 3.56, "Na–Na": 3.98}, "lowest_mixture_of_other_formulas": [{"formula": "NaBr", "space_group": "Fm-3m", "share_of_atoms": 0.5, "formation_energy_eV_per_atom": -1.8, "structure_is_from": "the Materials Project"}, {"formula": "KBr", "space_group": "Fm-3m", "share_of_atoms": 0.25, "formation_energy_eV_per_atom": -1.979, "structure_is_from": "the Materials Project"}, {"formula": "Cu3Br4", "space_group": "P-43m", "share_of_atoms": 0.219, "formation_energy_eV_per_atom": -0.405, "structure_is_from": "OQMD"}, {"formula": "Cu", "share_of_atoms": 0.031}], "energy_above_that_mixture_meV_per_atom": 22}, "structure": {"cell": {"a": 4.161, "b": 14.099, "c": 14.589}, "sites": [["K", "4c", 0, 0.1146, 0.25], ["Na", "8f", 0, 0.3707, 0.0542], ["Cu", "4c", 0, 0.8405, 0.25], ["Br", "4a", 0, 0, 0], ["Br", "4c", 0, 0.4352, 0.25], ["Br", "8f", 0, 0.2656, 0.6178]], "relaxed_in": "r²SCAN+rVV10", "before_relaxation": {"source": "a calculated one from the Alexandria database", "space_group": "Cmcm", "cell": {"a": 4.231, "b": 14.48, "c": 15.057}, "sites": [["K", "4c", 0, 0.1154, 0.25], ["Na", "8f", 0, 0.3713, 0.0533], ["Cu", "4c", 0, 0.8393, 0.25], ["Br", "4a", 0, 0, 0], ["Br", "4c", 0, 0.4324, 0.25], ["Br", "8f", 0, 0.2638, 0.619]]}}, "notes_on_the_results": {"notes": ["Through its 6 Br, Na shares edges with 5 Na and 2 Cu, and corners with 3 Na (Na–Br–Na 145 to 180°) and 1 Cu. Through its 4 Br, Cu shares edges with 4 Na, and corners with 2 Na and 2 Cu (Cu–Br–Cu 115°). That count leaves out K.", "No moments survive from a start with parallel spins.", "The band gap is direct, at Γ."], "on_the_method": {"known_error": "On compounds with a large volume per atom in our tests, it missed measured formation enthalpies by 0.06 eV per atom and volumes by 1.7% on average. Its competing phases and elements may have used any of our builds. Put on one zero, their energies agreed within 0.13 meV per atom in nine of ten, but about one magnetic run in fifty ended in another state."}}, "run_times": {"relaxation_and_ground_state": ["The learned potential PET-MAD, first guess at the structure, which DFT may not use (16 atoms): 9 s on 4 vCPUs (AMD EPYC).", "r²SCAN+rVV10 single point (16 atoms, 24 k-points, spin-polarised): 24 s on 4 vCPUs (Intel Xeon).", "r²SCAN+rVV10 single point (16 atoms, 96 k-points): 4 s on 16 vCPUs (AMD EPYC).", "r²SCAN+rVV10 relaxation (16 atoms, 24 k-points, 5 steps): 13 s on 16 vCPUs (Intel Xeon).", "r²SCAN+rVV10 single point with band energies (16 atoms, 24 k-points, bands at 60 k-points): 21 s on 16 vCPUs (Intel Xeon).", "r²SCAN+rVV10 single point with band energies (16 atoms, 24 k-points, bands at 6 k-points): 17 s on 4 vCPUs (Intel Xeon).", "Together these used 13 vCPU-minutes."]}}